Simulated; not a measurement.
{"series": "Films of TiIr3 (space group Pm-3m) with diffuse faces", "what_changes": "the face and the current's direction", "about": "These values are gathered from the members' own records, and the series may have further members that aren't given here. A pair of members is compared in the methods that have both. The methods disagree on it if two put it in opposite orders, each by more than any stated margin, and it's otherwise too close to tell if one is within that margin. Signs are counted likewise. A percentage is null where the mean size is within the margin. Agreement between methods doesn't show that they're right.", "quantities": [{"quantity": "the resistivity at 10 nm and 295 K, in µΩ cm", "methods_and_checks": ["Plane-wave PAW DFT, on perfect crystals, each at its functional's own 0 K lattice. Each film or square line is a flawless single crystal at 295 K, with the bulk's bands, and with walls that are assumed to scatter every electron diffusely. Grain boundaries, liners, surface states and confinement are left out, so the narrowest widths only show that model's limit. It's solved in the relaxation-time approximation, in which each state takes the transport time of the nearest patch of the Fermi surface in the bulk's full Boltzmann solution for scattering by phonons. A mean is over 192 evenly spread orientations, as for long grains in series. This model passed its lab check on elemental metals' films. With diffuse faces the main method differed from 16 measured rises in resistivity of thin single-crystal films, of 6 elemental metals and nearly all from one laboratory, by 39% on average (12 too low), where our limit for passing is 50%, and gave about half of the one magnet's. It differed from 12 less certain values by a factor of 1.5 on average. An earlier study of this model missed a stricter limit on more films. Lines are unchecked. No compound has a firm check. The indices count a conventional cell whose a, b and c are 3.85, 3.85 and 3.85 Å."], "members": [{"member": "(001), with the current along [100]", "r²SCAN": 17.5, "PBEsol": 15.7, "RPBE": 18.2, "r²SCAN with spin–orbit coupling": 18.8}, {"member": "(001), with the current at right angles to [100]", "r²SCAN": 17.5, "PBEsol": 15.7, "RPBE": 18.2, "r²SCAN with spin–orbit coupling": 18.8}, {"member": "(110), with the current along [001]", "r²SCAN": 16.9, "PBEsol": 15.3, "RPBE": 17.7, "r²SCAN with spin–orbit coupling": 18.6}, {"member": "(110), with the current at right angles to [001]", "r²SCAN": 15.7, "PBEsol": 14.4, "RPBE": 16.7, "r²SCAN with spin–orbit coupling": 17.9}, {"member": "(111), with the current along [10-1]", "r²SCAN": 16.7, "PBEsol": 15.2, "RPBE": 17.5, "r²SCAN with spin–orbit coupling": 18.5}, {"member": "(111), with the current at right angles to [10-1]", "r²SCAN": 16.7, "PBEsol": 15.2, "RPBE": 17.5, "r²SCAN with spin–orbit coupling": 18.5}], "agreement": {"margin": 0.2, "all methods": {"on_each_member's_sign": {"agree": 6, "disagree": 0}, "on_each_pair's_order": {"agree": 9, "disagree": 0, "too_close_to_tell": 6}}, "PBEsol against r²SCAN": {"on_each_member's_sign": {"agree": 6, "disagree": 0}, "on_each_pair's_order": {"agree": 11, "disagree": 0, "too_close_to_tell": 4}, "mean_difference": -1.58, "mean_absolute_difference_as_percent_of_the_mean_size": 9.4, "mean_absolute_difference_in_changes_between_members_as_percent_of_their_mean_size": 30.2}, "RPBE against r²SCAN": {"on_each_member's_sign": {"agree": 6, "disagree": 0}, "on_each_pair's_order": {"agree": 11, "disagree": 0, "too_close_to_tell": 4}, "mean_difference": 0.8, "mean_absolute_difference_as_percent_of_the_mean_size": 4.8, "mean_absolute_difference_in_changes_between_members_as_percent_of_their_mean_size": 15.5}, "r²SCAN with spin–orbit coupling against r²SCAN": {"on_each_member's_sign": {"agree": 6, "disagree": 0}, "on_each_pair's_order": {"agree": 9, "disagree": 0, "too_close_to_tell": 6}, "mean_difference": 1.68, "mean_absolute_difference_as_percent_of_the_mean_size": 10.0, "mean_absolute_difference_in_changes_between_members_as_percent_of_their_mean_size": 52.6}}}]}